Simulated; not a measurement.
{"formula": "Y3Cu4Zn2", "space_group": "C2/m", "property": "plasma frequency and Fermi velocity", "method": {"name": "r²SCAN", "program": "The DFT code and BoltzTraP2 26.3.1", "known_error": "In our tests on 28 metals, its plasma frequencies missed the measured ones by 13% in the median and were mostly too high, most of all in the magnets Fe and FeSn, at 1.7 and 2.6 times the measured."}, "notes": ["BoltzTraP2 interpolated the bands from 7448 irreducible k-points. The sums over the Fermi surface are at 300 K, without spin–orbit coupling. The plasma frequency is Drude's, unscreened. All electrons are taken to have one mean free path λ, which isn't calculated. Correlations that make electrons heavier are left out."], "structure": {"cell": {"a": 10.395, "b": 4.255, "c": 8.167, "beta": 110.46}, "sites": [["Y", "2a", 0, 0, 0], ["Y", "4i", 0.3419, 0, 0.3241], ["Cu", "4i", 0.066, 0, 0.3993], ["Cu", "4i", 0.2765, 0, 0.9432], ["Zn", "4i", 0.3751, 0, 0.7093]], "relaxed_in": "r²SCAN", "starting_structure": "a calculated one from the Alexandria database"}, "values": {"plasma_frequency_eV": 4.8, "rms_fermi_velocity_1e5_m_per_s": 4.69, "resistivity_times_mean_free_path_1e-16_ohm_m2": 11.3, "lowest_plasma_frequency_eV": 4.14, "highest_plasma_frequency_eV": 5.39, "resistivity_times_mean_free_path_along_best_axis_1e-16_ohm_m2": 9.61, "resistivity_times_mean_free_path_along_worst_axis_1e-16_ohm_m2": 13.3}, "ground_state": {"method": "r²SCAN", "program": "dft", "energy_above_hull_meV_per_atom": 22, "magnetic_order": "none"}, "notes_on_the_results": {"notes": ["The plasma frequency is 5.39 eV along b, 4.78 at 18° from [10−1] and 4.14 at 4° from [101], with a root mean square of 4.80. On their own k-mesh, these sums have 0.75 states per eV and atom at the Fermi level.", "The resistivity times λ is 9.61 × 10⁻¹⁶ Ω m² along b, 11.5 at 19° from c and 13.3 at 19° from the normal to the bc plane, with a harmonic mean of 11.3."]}, "run_times": {"this_property": ["r²SCAN single point with band energies, 16 runs (9 atoms, 288 k-points): from 14 s (bands at 134 k-points) to 41 s (bands at 1,242 k-points) on 16 vCPUs (AMD EPYC), summing to 6.5 min.", "BoltzTraP2, band interpolation and Boltzmann transport, 4 runs (9 atoms, 7 bands): from 6 s (134 irreducible k-points) to 46 s (2,664 irreducible k-points) on 4 vCPUs (AMD EPYC), summing to 70 s.", "BoltzTraP2, band interpolation and Boltzmann transport (9 atoms, 7 bands, 7,448 irreducible k-points): 2.5 min on 32 vCPUs (Intel Xeon).", "Together these used 3.1 vCPU-hours."]}}